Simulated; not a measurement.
{"formula": "Pt5Zn", "space_group": "Cmmm", "property": "orbital make-up of the electronic states", "method": {"name": "r²SCAN, with Löwdin's projections of the states", "program": "our DFT code", "known_error": "In our tests on 61 crystals, our DFT code and VASP agreed within 0.05 eV on a centre and 1 point on a share nine times in ten, but another choice of orbitals often changes a share by 10 to 60% of itself, and typically moves a centre by 0.1 eV, or by 0.3 for an early metal's d and 0.7 for a metal's p."}, "notes": ["Our DFT code projects the states on free atoms' orbitals, made orthogonal by Löwdin's method, and our own script averages over energy, so counts and shares are approximate.", "A shell's centre is the mean energy of the middle 80% of its filled states, over all its element's atoms, and its marks are the means around their 10% and 90% points. Its count includes its share of the bonds, so a formally empty shell has one too.", "In our tests against measurement (in arXiv:1505.05245 and arXiv:2007.11150), r²SCAN put the d states of Zn and Cd 1.6 to 3.2 eV too high.", "Energies are from the Fermi level, and states are counted down to −12 eV, or −17 for Zn 3d. A shell may have gaps between its marks, so its centre is a mean and needn't be a level. Weight in a distant band can pull a mark far out, and the centre too.", "Densities of states are of both spins, and are converged to about 5%, except beside narrow peaks and in dips. Those at the Fermi level are averaged over about 0.1 eV, so beside a steep edge they take in its tail.", "The rest of the states lies in shells that aren't named, such as most elements' outer s, or in no orbital, as between the atoms. Most metals' empty p shells aren't projected on, so their neighbours' counts and shares take in part of that weight.", "These states are calculated without spin–orbit coupling, which would split Pt 5d."], "structure": {"cell": {"a": 3.917, "b": 11.724, "c": 3.903}, "sites": [["Pt", "2a", 0, 0, 0], ["Pt", "4i", 0, 0.3335, 0], ["Pt", "4j", 0, 0.161, 0.5], ["Zn", "2c", 0.5, 0, 0.5]], "relaxed_in": "r²SCAN", "starting_structure": "a calculated one from the Alexandria database"}, "values": {"filled_shells": {"Pt 5d": {"electrons_per_atom": 9.0, "centre_eV": -3.4, "lower_mark_eV": -6.1, "upper_mark_eV": -0.9}, "Zn 3d": {"electrons_per_atom": 10.0, "centre_eV": -7.21, "lower_mark_eV": -7.6, "upper_mark_eV": -5.8}}, "states_at_the_fermi_level_per_eV_per_atom": 0.78, "mean_states_per_eV_per_atom_in_ranges_from_the_fermi_level": {"−1.5 to 0 eV": 1.12, "−0.3 to 0 eV": 0.72, "0 to 0.3 eV": 0.86, "0 to 1.5 eV": 0.45}, "shares_at_the_fermi_level_percent": {"Pt 5d": 90, "the rest": 10}, "states_at_the_fermi_level_per_eV_per_atom_of_its_element": {"Pt 5d": 0.84, "Zn 3d": 0.01}}, "ground_state": {"method": "r²SCAN", "program": "our DFT code", "energy_above_hull_meV_per_atom": 0, "magnetic_order": "none"}, "notes_on_the_results": {"notes": ["Within 1.5 eV of the Fermi level the density of states, per eV and atom and averaged over about 0.1 eV, is highest (1.60) at −1.35 eV. Within 1.5 eV of the Fermi level it is lowest (0.22) at the upper end of that range."]}, "run_times": {"this_property": ["Our DFT code, r²SCAN single point with density of states (6 atoms, 900 k-points, 5,508-point k-mesh for the density of states): 25 s on 16 vCPUs (AMD EPYC)."]}}